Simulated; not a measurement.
{"formula": "YbAl3CmO7", "space_group": "Cmm2", "property": "electric field gradients and quadrupole couplings", "method": {"name": "r²SCAN", "program": "dft", "known_error": "In our tests on 74 crystals, none a known magnet or with a U, 83 quadrupole couplings lay typically 10% from the measured ones, but small ones can be far off, and in four salts with nearly degenerate d orbitals Fe's Mössbauer splittings were mostly 1.6 to 3 times too large."}, "notes": ["The gradients are for atoms at rest. Vzz is the tensor's principal value of largest size. A coupling is the size of eQVzz/h, for the isotope's tabulated quadrupole moment Q (Stone, IAEA, INDC(NDS)-0833, 2021). A site's number counts its element's sites in the structure's order.", "Spin–orbit coupling is left out, which can move the gradients at and beside Yb and Cm. In our tests it moved some heavy elements' by next to nothing, and Bi's in Bi₂Se₃ by over half.", "The gradients are those of the magnetic state, whose order, uneven filling of the orbitals or slight distortion can give a site a gradient or an asymmetry that the structure's symmetry forbids. Where it makes a site's atoms differ, the largest is given. An NQR line leaves out the hyperfine field of that order, which would split it.", "The remaining notes are on the crystal's structure and ground state.", "Nearly all the compounds of Cm from which the hull is built are copies of like elements' compounds, so a missing competing phase is likelier than usual.", "r²SCAN binds trivalent Yb too weakly, by about 0.6 eV for each Yb atom beyond its usual error, and divalent YbCl₂ by 0.4, in our tests against measurement.", "r²SCAN can choose the wrong magnetic order in a metal."], "caution": "The crystal's structure or ground state is in some doubt; see the notes after the results.", "values": {"sites": {"Yb": {"Vzz_1e21_V_per_m2": null}, "Al1": {"Vzz_1e21_V_per_m2": -0.45, "asymmetry": 0.35, "Vzz_axis": "at 41° to its shortest bond (to O)", "isotope": "27Al", "quadrupole_coupling_size_MHz": 1.59, "highest_NQR_line_MHz": 0.467}, "Al2": {"Vzz_1e21_V_per_m2": -1.95, "asymmetry": 0.44, "Vzz_axis": "towards a neighbouring O", "isotope": "27Al", "quadrupole_coupling_size_MHz": 6.92, "highest_NQR_line_MHz": 2.01}, "Al3": {"Vzz_1e21_V_per_m2": -1.89, "asymmetry": 0.42, "Vzz_axis": "along c (towards a neighbouring O)", "isotope": "27Al", "quadrupole_coupling_size_MHz": 6.7, "highest_NQR_line_MHz": 1.95}, "Cm": {"Vzz_1e21_V_per_m2": null}, "O1": {"Vzz_1e21_V_per_m2": 0.68, "asymmetry": 0.79, "isotope": "17O", "quadrupole_coupling_size_MHz": 0.42, "highest_NQR_line_MHz": 0.115}, "O2": {"Vzz_1e21_V_per_m2": -0.55, "asymmetry": 0.0, "isotope": "17O", "quadrupole_coupling_size_MHz": 0.341, "highest_NQR_line_MHz": 0.102}, "O3": {"Vzz_1e21_V_per_m2": 1.5, "asymmetry": 0.44, "isotope": "17O", "quadrupole_coupling_size_MHz": 0.93, "highest_NQR_line_MHz": 0.269}, "O4": {"Vzz_1e21_V_per_m2": -1.1, "asymmetry": 0.73, "isotope": "17O", "quadrupole_coupling_size_MHz": 0.678, "highest_NQR_line_MHz": 0.188}, "O5": {"Vzz_1e21_V_per_m2": -1.22, "asymmetry": 0.51, "isotope": "17O", "quadrupole_coupling_size_MHz": 0.755, "highest_NQR_line_MHz": 0.216}, "O6": {"Vzz_1e21_V_per_m2": -1.36, "asymmetry": 0.71, "isotope": "17O", "quadrupole_coupling_size_MHz": 0.845, "highest_NQR_line_MHz": 0.234}}}, "structure": {"cell": {"a": 10.89, "b": 11.041, "c": 5.1}, "sites": [["Yb", "4d", 0.1594, 0, 0], ["Al", "4c", 0.25, 0.25, 0.48], ["Al", "4d", 0.3541, 0, 0.4441], ["Al", "4e", 0, 0.1421, 0.5249], ["Cm", "4e", 0, 0.3373, 0.9739], ["O", "2a", 0, 0, 0.6704], ["O", "2b", 0, 0.5, 0.2999], ["O", "4d", 0.3619, 0, 0.7843], ["O", "4e", 0, 0.1432, 0.1855], ["O", "8f", 0.1237, 0.2165, 0.6805], ["O", "8f", 0.2126, 0.375, 0.284]], "relaxed_in": "r²SCAN", "starting_structure": "a guess, made by putting other elements into another crystal's structure, with its cell estimated from like compounds, by learned potentials and a fit to DFT's volumes"}, "ground_state": {"method": "r²SCAN", "program": "dft", "energy_above_hull_meV_per_atom": 24, "magnetic_order": "antiferromagnetic"}, "notes_on_the_results": {"notes": ["In 10²¹ V/m², Vzz comes out as −19.3 (asymmetry 0.02) at Yb and −50.2 (asymmetry 0.09) at Cm. That isn't given as a value, since the f shell may be partly filled, and this calculation can't be relied on for which of its orbitals are filled.", "By Löwdin's projections, Al1's p orbital along the axis of Vzz holds 0.41 electrons, and the two across it 0.40 each on average; Al2's p orbital along the axis of Vzz holds 0.44 electrons, and the two across it 0.41 each on average; Al3's p orbital along the axis of Vzz holds 0.44 electrons, and the two across it 0.41 each on average. These counts move charge from anions to cations, so they compare only between sites with like neighbours, and to about 0.03 electron. In our tests an imbalance of under 0.2 electron followed the gradient poorly.", "At O1, O2, O3, O4, O5 and O6, a coarser mesh of k-points may change the gradient by up to a quarter, or by 0.04 × 10²¹ V/m² where it is small.", "The remaining notes are on the crystal's structure and ground state.", "r²SCAN puts ytterbium's filled 4f states too high, which often closes a gap. In that functional the crystal's electrons nearly fill whole bands, so the real one may well be a semiconductor.", "Spin–orbit coupling takes the ground state's density of states at the Fermi level from 0.27 to 0.42 per eV per atom."]}, "run_times": {"this_property": ["r²SCAN single point with electric field gradients, 2 runs (48 atoms, spin-polarised): 13 min (160 k-points) and 33 min (80 k-points) on 32 vCPUs (Intel Xeon).", "r²SCAN single point (48 atoms, 160 k-points, spin-polarised): 12 min on 32 vCPUs (Intel Xeon).", "Together these used 31 vCPU-hours."]}}